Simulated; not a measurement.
{"formula": "La10Sb3Te3", "space_group": "P-62m", "property": "electric field gradients and quadrupole couplings", "method": {"name": "r²SCAN+rVV10", "program": "dft", "known_error": "In our tests on 74 crystals, 83 quadrupole couplings of various elements lay typically 10% from the measured ones, and within 25% four times in five, though small ones can be far off."}, "notes": ["The gradients are for atoms at rest. Vzz is the tensor's principal value of largest size. A coupling is the size of eQVzz/h, for the isotope's tabulated quadrupole moment Q (Stone, IAEA, INDC(NDS)-0833, 2021). A site's number counts its element's sites in the structure's order.", "Spin–orbit coupling is left out, which can move the gradients at and beside Sb and Te. In our tests it moved some heavy elements' by next to nothing, and Bi's in Bi₂Se₃ by over half.", "At La1, La2, La3 and Te, a coarser mesh of k-points may change the gradient by up to a quarter, or by 0.04 × 10²¹ V/m² where it is small."], "structure": {"cell": {"a": 9.535, "c": 6.56}, "sites": [["La", "3f", 0.257, 0, 0], ["La", "3g", 0.7426, 0, 0.5], ["La", "4h", "1/3", "2/3", 0.2478], ["Sb", "3f", 0.6167, 0, 0], ["Te", "3g", 0.3827, 0, 0.5]], "relaxed_in": "r²SCAN+rVV10", "starting_structure": "a calculated one from the Alexandria database"}, "values": {"sites": {"La1": {"Vzz_1e21_V_per_m2": -10.9, "asymmetry": 0.56, "isotope": "139La", "quadrupole_coupling_size_MHz": 54.4, "highest_NQR_line_MHz": 11.3}, "La2": {"Vzz_1e21_V_per_m2": -4.7, "asymmetry": 0.78, "isotope": "139La", "quadrupole_coupling_size_MHz": 23.4, "highest_NQR_line_MHz": 4.69}, "La3": {"Vzz_1e21_V_per_m2": 14.5, "asymmetry": 0.0, "isotope": "139La", "quadrupole_coupling_size_MHz": 72.1, "highest_NQR_line_MHz": 15.4}, "Sb": {"Vzz_1e21_V_per_m2": 4.76, "asymmetry": 0.75, "Vzz_axis": "along c", "isotope": "121Sb", "quadrupole_coupling_size_MHz": 62.6, "highest_NQR_line_MHz": 17.2}, "Te": {"Vzz_1e21_V_per_m2": 2.09, "asymmetry": 0.63}}}, "ground_state": {"method": "r²SCAN+rVV10", "program": "dft", "energy_above_hull_meV_per_atom": 31, "magnetic_order": "none"}, "notes_on_the_results": {"notes": ["By Löwdin's projections, Sb's p orbital along the axis of Vzz holds 1.25 electrons, and the two across it 1.24 each on average. These counts move charge from anions to cations, so they compare only between sites with like neighbours, and to about 0.03 electron. In our tests an imbalance of under 0.2 electron followed the gradient poorly."]}, "run_times": {"this_property": ["r²SCAN+rVV10 single point with electric field gradients, 2 runs (16 atoms): 24 s (216 k-points) and 38 s (490 k-points) on 16 vCPUs (AMD EPYC).", "r²SCAN+rVV10 single point (16 atoms, 216 k-points): 35 s on 16 vCPUs (AMD EPYC).", "Together these used 26 vCPU-minutes."]}}